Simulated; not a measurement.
{"formula": "Y4Ir7Ge6", "space_group": "Im-3m", "property": "Mössbauer parameters", "of": {"nucleus": "193Ir"}, "method": {"name": "r²SCAN", "program": "dft", "known_error": "These runs use's own PAW data, which differ from the ground state's."}, "notes": ["Spin–orbit coupling is left out, which can move the gradients at and beside Ir. In our tests it moved some heavy elements' by next to nothing, and Bi's in Bi₂Se₃ by over half."], "values": {"sites": {"Ir1": {"isomer_shift_mm_per_s": -0.98, "quadrupole_splitting_mm_per_s": 0}, "Ir2": {"isomer_shift_mm_per_s": -0.06, "quadrupole_splitting_mm_per_s": 0.51, "Vzz_1e21_V_per_m2": 3.33, "asymmetry": 0, "Vzz_axis": "along ⟨100⟩"}}, "mean_isomer_shift_mm_per_s": -0.2}, "structure": {"cell": {"a": 8.36}, "sites": [["Y", "8c", 0.25, 0.25, 0.25], ["Ir", "2a", 0, 0, 0], ["Ir", "12d", 0.25, 0, 0.5], ["Ge", "12e", 0.32, 0, 0]], "relaxed_in": "r²SCAN", "starting_structure": "a calculated one from the Open Quantum Materials Database"}, "ground_state": {"method": "r²SCAN", "program": "dft", "energy_above_hull_meV_per_atom": 0, "magnetic_order": "none"}, "notes_on_the_results": {"notes": ["The parameters are for atoms at rest. Velocities are for the γ ray of 73 keV. The splitting has the sign of eQVzz, for the ground level's tabulated quadrupole moment Q of +751 mb (Stone, IAEA, INDC(NDS)-0833, 2021). A site's number counts its element's sites in the structure's order.", "By Löwdin's projections in the DFT code, Ir1's d orbitals hold 8.01 electrons; Ir2's d orbitals hold 8.06 electrons, and dxy + dx²−y² − (dxz + dyz)/2 − dz² is +0.18, with z along the axis of Vzz. These counts move charge from anions to cations, so they compare only between sites with like neighbours, and to about 0.03 electron. A positive imbalance makes Vzz more positive, but uneven p orbitals, which aren't counted, often outweigh it.", "The isomer shift is against Ir metal, from the density at the nucleus by a straight line that is fitted to the measured shifts of 7 sites. So few sites make the known error itself unsure, and five of them are complex ions, which we calculated in salts of our own choice."]}, "run_times": {"this_property": ["r²SCAN single point with electric field gradients (17 atoms, 9×9×9 k-mesh): 70 s on 4 vCPUs (Intel Xeon).", "r²SCAN single point with electric field gradients on a coarser k-mesh as a check (17 atoms, 7×7×7 k-mesh): 38 s on 4 vCPUs (Intel Xeon).", "r²SCAN single point (17 atoms, 7×7×7 k-mesh): 14 s on 4 vCPUs (AMD EPYC).", "Together these used 8.1 vCPU-minutes."]}}